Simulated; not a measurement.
{"formula": "Ca4SbTe2I", "space_group": "I4/mmm", "property": "relaxed structure and formation energy", "method": {"name": "r²SCAN+rVV10", "program": "dft"}, "notes": ["A learned potential took the relaxation's first steps, and DFT finished it. No distortion of lower symmetry was looked for, except any that an order of spins or orbitals brings, so the crystal may be unstable against one.", "The values with spin–orbit coupling rest on a further run, with no atom moved. All the others leave it out.", "The hull is built from a list of measured and predicted phases of these elements, in the same method. Most of those were relaxed by a learned potential and then loosely by DFT, which in a few left the potential's cell as it was.", "A label such as Ca1 counts that element's sites, in the structure's order.", "Our list of phases has no other structure of this formula, so none was compared.", "The gap in r²SCAN+rVV10 is typically 20 to 30% too narrow, by our tests.", "With spin–orbit coupling a gap in r²SCAN+rVV10 is usually too narrow, so it needn't be nearer the real one than the gap without."], "structure": {"cell": {"a": 6.35, "c": 12.904}, "sites": [["Ca", "4c", 0, 0.5, 0], ["Ca", "4e", 0, 0, 0.234], ["Sb", "2a", 0, 0, 0], ["Te", "4d", 0, 0.5, 0.25], ["I", "2b", 0, 0, 0.5]], "relaxed_in": "r²SCAN+rVV10", "before_relaxation": {"source": "a calculated one from the Alexandria database", "space_group": "I4/mmm", "cell": {"a": 6.4, "c": 13.042}, "sites": [["Ca", "4c", 0, 0.5, 0], ["Ca", "4e", 0, 0, 0.2332], ["Sb", "2a", 0, 0, 0], ["Te", "4d", 0, 0.5, 0.25], ["I", "2b", 0, 0, 0.5]]}}, "values": {"formation_energy_eV_per_atom": -1.695, "energy_above_hull_meV_per_atom": 14, "cohesive_energy_eV_per_atom": 3.96, "band_gap_eV": 1.39, "gap_is_direct": true, "least_direct_gap_eV": 1.39, "density_g_per_cm3": 4.24, "volume_Å3_per_atom": 32.52, "magnetic_order": "none", "formation_energy_with_spin_orbit_eV_per_atom": -1.686, "band_gap_with_spin_orbit_eV": 1.23, "least_direct_gap_with_spin_orbit_eV": 1.23, "dimensions_of_bonding": 3, "is_polar": false, "nearest_neighbours_Å": {"Ca–Sb": 3.02, "Ca–I": 3.17, "Ca–Te": 3.18}, "neighbours": {"Ca1": "2 Sb at 3.17 Å, 2 I at 3.17 Å and 2 Te at 3.23 Å", "Ca2": "1 Sb at 3.02 Å, 4 Te at 3.18 Å and 1 I at 3.43 Å", "Sb": "6 Ca (2 at 3.02 and 4 at 3.17 Å) [octahedron]", "Te": "6 Ca (4 at 3.18 and 2 at 3.23 Å)", "I": "6 Ca (4 at 3.17 and 2 at 3.43 Å)"}, "lowest_mixture_of_other_formulas": [{"formula": "CaTe", "space_group": "Fm-3m", "share_of_atoms": 0.417, "formation_energy_eV_per_atom": -1.927, "structure_is_from": "the Materials Project"}, {"formula": "Ca3SbI3", "space_group": "I4_132", "share_of_atoms": 0.292, "formation_energy_eV_per_atom": -1.666, "structure_is_from": "the Materials Project"}, {"formula": "Ca4Sb2Te", "space_group": "I-42d", "share_of_atoms": 0.292, "formation_energy_eV_per_atom": -1.441, "structure_is_from": "Alexandria"}], "energy_above_that_mixture_meV_per_atom": 14}, "notes_on_the_results": {"notes": ["Through its 2 Te and 2 I, Ca1 shares edges with 4 Ca, and corners with 12 Ca (Ca–Te/I–Ca 86 to 180°). Through its 4 Te and 1 I, Ca2 shares edges with 8 Ca, and corners with 9 Ca (Ca–Te/I–Ca 86 to 180°). That count leaves out Sb.", "The formation energy is relative to fcc Ca, rhombohedral Sb, trigonal Te and solid I₂.", "No moments survive from a start with parallel spins.", "The band gap is direct, at Γ."], "on_the_method": {"known_error": "On compounds with a large volume per atom in our tests, it missed measured formation enthalpies by 0.06 eV per atom and volumes by 1.7% on average. Its competing phases and elements may have used any of our builds. Put on one zero, their energies agreed within 0.13 meV per atom in nine of ten, but about one magnetic run in fifty ended in another state."}}, "run_times": {"relaxation_and_ground_state": ["The learned potential PET-MAD, first guess at the structure, which DFT may not use (8 atoms): 10 s on 4 vCPUs (AMD EPYC).", "r²SCAN+rVV10 single point, 3 runs (8 atoms): from 10 s (3×3×3 k-mesh) to 18 s (147 k-points) on 4 vCPUs (Intel Xeon), summing to 40 s.", "r²SCAN+rVV10 relaxation (8 atoms, 32 k-points, 5 steps): 17 s on 4 vCPUs (Intel Xeon).", "r²SCAN+rVV10 single point with band energies, 2 runs (8 atoms, 32 k-points): 14 s (bands at 6 k-points) and 27 s (bands at 39 k-points) on 4 vCPUs (Intel Xeon).", "r²SCAN+rVV10+SOC single point with band energies (8 atoms, 3×3×3 k-mesh, bands at 7 k-points): 25 s on 4 vCPUs (Intel Xeon).", "r²SCAN+rVV10+SOC single point with band energies (8 atoms, 3×3×3 k-mesh, with a search for the band edges over many further k-points): 7 s on 16 vCPUs (Intel Xeon).", "Together these used 11 vCPU-minutes."]}}